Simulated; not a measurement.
{"material": "amorphous SiO₂/largely crystalline HfO₂ with an oxide layer of 75% Y and 25% Mo", "family": "dipole layers between amorphous silica and largely crystalline hafnia", "design": {"dopant": "Y", "codopant": "Mo", "share": 25}, "added_cations_1e14_per_cm2": {"Mo": 1.81, "Y": 5.44}, "method": "Learned potentials made this structure. NEP89 quenched the two films, and PET-MAD relaxed them, and then, with every mass set to 25 u, melted the middle of the stack at 5000 K, held it at 3200 K for 4.5 ps, cooled it to 1400 K in 9 ps and then to 100 K, and relaxed it. r²SCAN at 500 eV (PAW, Γ point, dipole correction) then relaxed it for up to 12 steps, towards 0.12 eV/Å. Atoms tagged 0 stayed where the potentials put them, and those tagged 2 moved as one body. The undoped stacks' and crystalline oxides' values were calculated beforehand in the DFT code, with the same PAW files. A threshold shift is the vacuum step of a blank, which is the same stack with a layer of HfO₂, less this stack's.", "check_against_measurements": "This method missed its check: for six elements, differences between mean shifts were 0.32 V off, where 0.25 was allowed and predicting no change gives 0.44. That supports a large change's direction, and not its size. The other quantities are unchecked. No measured shift was compared for Mo. Measured with Y alone, in other stacks: −0.14 V for 0.1 nm of its oxide, and −0.22 V for 0.7 nm (Zheng et al., IEEE Transactions on Electron Devices, 2022).", "limits": "There is no silicon channel, gate metal or fixed charge, and the layer was put at the interface by hand. The potentials have no explicit long-range electrostatics. PET-MAD's energies favour large dipoles more than r²SCAN's do, so it probably exaggerates differences between layers. The slab's free faces can set its gap. The melt's height is fixed by an assumed volume for each oxide, which the added thickness mostly repeats.", "note": "This is one small glass. Its step scatters from glass to glass by 0.6 to 1.2 V, depending on the layer, so only the mean of many is a prediction. A state's shares are as the DFT code divides it among the atoms, and another division would give other shares.", "zero_of_the_shifts": "The blank only adds HfO₂ to HfO₂, which should shift nothing, yet its vacuum step lies 0.26 ± 0.05 V from that of the stack with no layer, for an unknown cause. So the zero of these shifts is unsure by about that much, and those from the blank were mostly more negative than the measured ones.", "threshold_shift_of_all_cells_V": {"mean": -0.419, "standard_error": 0.08, "cells": 128, "mean_from_the_stack_with_no_layer": -0.154}, "r2SCAN": {"vacuum_step_hafnia_less_silica_eV": -2.613, "slab_gap_eV": 2.202, "highest_filled_state_shares": {"Si": 0.05, "O": 0.95, "Hf": 0.0, "Mo": 0.0, "Y": 0.0}, "lowest_empty_state_shares": {"Si": 0.0, "O": 0.36, "Hf": 0.01, "Mo": 0.59, "Y": 0.03}, "threshold_shift_V": 0.772, "largest_force_left_eV_per_angstrom": 0.086, "dopants": {"Mo": {"effective_coordination_number": 3.97, "oxygen_bond_angstrom": 1.784, "share_of_its_oxygens_on_Si": 0.0, "share_of_its_oxygens_on_Hf": 0.25}, "Y": {"effective_coordination_number": 5.16, "oxygen_bond_angstrom": 2.251, "share_of_its_oxygens_on_Si": 0.27, "share_of_its_oxygens_on_Hf": 0.58}}, "Si_O_Si_bridges": 45, "oxygens_on_one_Si": 6, "O_O_bonds": 0}, "structure_from_the_learned_potentials": {"cell_angstrom": [10.5, 10.5, 30.0], "elements": "Si O O O O Si Si O O O Si O Si O O Si Si O Si Si O O O O O O O Si O O Si O O O O O O O Si O Si Si O O Si O Si O O O O Si O O O O Si O O O Si O O Si O O Si O O Si Si Si O O O O Hf O O Hf Hf O O O O O Hf O O O O O Hf O O O Hf O O O O O O Hf O O Hf Hf Hf O O O O O Hf O O Hf Hf Hf O O Hf O O Hf O O O O Hf Hf O O Hf O Hf O Hf Hf O Hf Hf O Mo Y O O O O Y Y O Y O O O Y O O Y O O O Mo O O", "tags": "11111010010010001101010101001101001111001001101010010010000111100101101111211121121112111212112221221111212212122111111222222121212211222212222211111111111111111111111", "positions_angstrom": [[6.772, 3.968, 14.542], [6.871, 8.908, 12.661], [3.064, 8.607, 11.052], [9.056, 8.779, 10.228], [8.333, 4.358, 14.141], [1.683, 9.349, 6.064], [8.989, 7.097, 9.827], [3.358, 4.165, 8.66], [4.925, 0.256, 5.822], [7.489, 7.046, 10.732], [9.61, 0.079, 6.248], [5.833, 0.377, 8.288], [3.656, 1.705, 11.61], [0.012, 7.313, 8.94], [5.95, 8.423, 5.492], [5.747, 9.278, 8.558], [8.856, 2.2, 10.072], [6.194, 3.419, 13.062], [7.364, 8.308, 6.336], [6.57, 1.968, 12.341], [2.105, 6.207, 7.907], [0.1, 4.5, 12.665], [8.967, 1.576, 6.07], [5.793, 5.255, 14.751], [4.511, 8.769, 7.613], [5.745, 8.979, 10.15], [7.072, 8.589, 7.92], [4.584, 9.181, 6.019], [9.752, 0.866, 10.318], [4.066, 4.232, 17.112], [1.116, 0.447, 8.369], [5.229, 1.391, 11.706], [8.209, 4.13, 6.76], [3.106, 8.949, 5.341], [10.162, 6.079, 14.957], [2.846, 6.372, 12.538], [7.664, 2.232, 11.191], [6.987, 0.948, 13.528], [8.014, 2.541, 6.992], [8.266, 6.064, 8.661], [7.771, 10.018, 13.422], [0.682, 6.831, 7.536], [0.907, 7.991, 6.457], [0.615, 9.384, 11.803], [6.426, 8.042, 11.333], [1.533, 2.036, 8.354], [9.726, 9.917, 11.109], [8.243, 2.182, 8.564], [1.507, 4.975, 10.295], [2.145, 10.183, 7.376], [6.48, 2.259, 6.584], [2.026, 9.799, 11.182], [10.131, 0.107, 7.806], [10.202, 5.732, 6.88], [5.625, 0.322, 18.674], [7.892, 6.78, 6.167], [8.597, 5.654, 7.111], [3.987, 2.076, 7.394], [8.492, 9.428, 5.929], [9.703, 6.128, 11.003], [0.054, 4.784, 10.979], [3.759, 6.353, 10.019], [9.802, 3.5, 10.338], [5.31, 1.259, 7.026], [0.48, 10.253, 5.37], [3.449, 2.059, 10.069], [3.064, 2.584, 8.592], [1.604, 10.34, 9.752], [5.187, 7.143, 11.955], [2.675, 5.5, 9.227], [3.64, 7.178, 11.419], [9.726, 5.062, 13.858], [1.757, 0.404, 18.872], [2.347, 5.72, 18.734], [1.928, 9.296, 22.845], [0.002, 4.538, 17.24], [5.497, 1.532, 20.5], [8.816, 10.235, 19.08], [8.926, 9.296, 22.844], [0.275, 9.492, 19.174], [1.759, 6.594, 20.42], [3.678, 8.97, 24.658], [7.316, 4.965, 17.079], [2.114, 3.025, 18.846], [0.145, 0.02, 20.987], [1.923, 1.323, 22.644], [0.164, 2.697, 17.982], [0.216, 5.429, 21.067], [3.685, 5.67, 20.927], [5.427, 4.044, 22.844], [10.28, 1.007, 16.881], [8.928, 4.048, 22.847], [6.998, 9.209, 19.02], [7.043, 0.101, 20.949], [3.676, 1.277, 24.598], [0.176, 6.529, 24.609], [3.678, 10.409, 23.127], [8.637, 2.592, 18.581], [7.177, 6.528, 24.603], [1.928, 4.048, 22.842], [7.209, 7.835, 17.546], [8.985, 10.358, 12.459], [3.719, 0.253, 20.894], [5.614, 6.692, 20.589], [0.179, 3.718, 24.657], [10.314, 7.665, 19.865], [5.426, 7.824, 24.234], [0.176, 10.411, 23.128], [10.188, 9.934, 15.788], [7.175, 3.718, 24.659], [0.084, 2.389, 20.115], [0.176, 8.972, 24.657], [8.924, 1.324, 22.647], [5.514, 5.468, 19.013], [3.748, 4.206, 19.242], [8.806, 5.426, 19.03], [3.75, 2.788, 20.751], [8.815, 1.359, 20.42], [7.317, 4.06, 19.068], [8.926, 7.824, 24.235], [8.928, 6.575, 22.65], [3.678, 6.528, 24.606], [5.426, 2.572, 24.233], [5.424, 1.323, 22.648], [0.176, 1.278, 24.6], [1.983, 1.659, 20.484], [7.175, 8.969, 24.658], [1.448, 9.209, 14.996], [5.424, 6.571, 22.65], [3.368, 6.95, 15.952], [8.927, 2.573, 24.233], [1.926, 7.825, 24.238], [2.493, 4.347, 14.525], [7.152, 5.309, 20.997], [0.177, 5.163, 23.135], [5.428, 9.294, 22.842], [3.678, 5.162, 23.133], [7.177, 1.277, 24.605], [8.953, 6.496, 20.637], [7.177, 5.16, 23.132], [1.925, 6.575, 22.653], [1.927, 2.573, 24.23], [7.178, 10.411, 23.131], [3.676, 3.719, 24.658], [2.282, 2.446, 14.63], [3.634, 9.672, 18.961], [7.233, 2.654, 20.684], [5.467, 2.909, 18.859], [1.659, 2.778, 16.299], [7.395, 7.847, 20.48], [4.147, 4.876, 13.2], [5.072, 2.123, 16.831], [3.253, 2.87, 12.677], [9.037, 6.335, 17.077], [0.971, 1.491, 14.073], [3.769, 9.671, 16.703], [8.441, 9.644, 14.862], [5.569, 6.14, 16.878], [2.092, 8.418, 19.736], [5.123, 8.195, 19.4], [2.03, 5.068, 16.571], [6.586, 2.802, 15.608], [10.277, 8.62, 17.241], [3.728, 1.526, 15.108], [3.139, 8.68, 15.368], [2.762, 0.444, 12.042], [4.147, 8.923, 14.047]]}, "structure_after_r2SCAN": {"cell_angstrom": [10.5, 10.5, 30.0], "elements": "Si O O O O Si Si O O O Si O Si O O Si Si O Si Si O O O O O O O Si O O Si O O O O O O O Si O Si Si O O Si O Si O O O O Si O O O O Si O O O Si O O Si O O Si O O Si Si Si O O O O Hf O O Hf Hf O O O O O Hf O O O O O Hf O O O Hf O O O O O O Hf O O Hf Hf Hf O O O O O Hf O O Hf Hf Hf O O Hf O O Hf O O O O Hf Hf O O Hf O Hf O Hf Hf O Hf Hf O Mo Y O O O O Y Y O Y O O O Y O O Y O O O Mo O O", "tags": "11111010010010001101010101001101001111001001101010010010000111100101101111211121121112111212112221221111212212122111111222222121212211222212222211111111111111111111111", "positions_angstrom": [[6.788, 3.995, 14.493], [6.9, 8.878, 12.647], [3.102, 8.657, 11.003], [9.058, 8.761, 10.238], [8.349, 4.411, 14.108], [1.683, 9.349, 6.064], [8.995, 7.082, 9.824], [3.358, 4.165, 8.66], [4.925, 0.256, 5.822], [7.5, 7.025, 10.735], [9.61, 0.079, 6.248], [5.833, 0.377, 8.288], [3.675, 1.69, 11.57], [0.012, 7.313, 8.94], [5.95, 8.423, 5.492], [5.747, 9.278, 8.558], [8.866, 2.183, 10.058], [6.23, 3.403, 13.023], [7.364, 8.308, 6.336], [6.588, 1.945, 12.323], [2.105, 6.207, 7.907], [0.121, 4.447, 12.623], [8.967, 1.576, 6.07], [5.79, 5.283, 14.615], [4.511, 8.769, 7.613], [5.76, 8.978, 10.15], [7.072, 8.589, 7.92], [4.584, 9.181, 6.019], [9.756, 0.85, 10.314], [4.042, 4.3, 16.932], [1.116, 0.447, 8.369], [5.237, 1.362, 11.714], [8.209, 4.13, 6.76], [3.106, 8.949, 5.341], [10.22, 6.124, 14.832], [2.854, 6.471, 12.556], [7.678, 2.204, 11.177], [7.0, 0.924, 13.51], [8.014, 2.541, 6.992], [8.266, 6.064, 8.661], [7.782, 9.999, 13.399], [0.682, 6.831, 7.536], [0.907, 7.991, 6.457], [0.632, 9.358, 11.797], [6.441, 8.031, 11.315], [1.533, 2.036, 8.354], [9.742, 9.902, 11.102], [8.243, 2.182, 8.564], [1.516, 4.963, 10.289], [2.145, 10.183, 7.376], [6.48, 2.259, 6.584], [2.03, 9.813, 11.174], [10.131, 0.107, 7.806], [10.202, 5.732, 6.88], [5.624, 0.355, 18.511], [7.892, 6.78, 6.167], [8.597, 5.654, 7.111], [3.987, 2.076, 7.394], [8.492, 9.428, 5.929], [9.712, 6.108, 11.007], [0.06, 4.76, 10.948], [3.752, 6.338, 10.046], [9.812, 3.485, 10.299], [5.31, 1.259, 7.026], [0.48, 10.253, 5.37], [3.495, 2.009, 10.027], [3.064, 2.584, 8.592], [1.59, 10.348, 9.753], [5.193, 7.137, 11.932], [2.675, 5.5, 9.227], [3.641, 7.23, 11.405], [9.744, 5.085, 13.772], [1.774, 0.421, 18.676], [2.346, 5.759, 18.54], [1.92, 9.335, 22.641], [0.027, 4.655, 17.121], [5.494, 1.573, 20.303], [8.813, 10.262, 18.887], [8.919, 9.335, 22.64], [0.282, 9.515, 18.962], [1.753, 6.619, 20.214], [3.671, 9.009, 24.454], [7.337, 5.02, 16.862], [2.124, 3.034, 18.654], [0.134, 0.052, 20.781], [1.916, 1.363, 22.44], [0.18, 2.793, 17.79], [0.204, 5.469, 20.868], [3.682, 5.696, 20.729], [5.42, 4.084, 22.64], [10.308, 1.087, 16.702], [8.92, 4.087, 22.643], [7.001, 9.246, 18.845], [7.044, 0.134, 20.762], [3.669, 1.316, 24.394], [0.169, 6.568, 24.405], [3.671, 10.448, 22.923], [8.651, 2.628, 18.389], [7.17, 6.567, 24.399], [1.921, 4.087, 22.638], [7.225, 7.876, 17.386], [9.021, 10.341, 12.468], [3.718, 0.273, 20.701], [5.617, 6.714, 20.386], [0.172, 3.757, 24.453], [10.301, 7.654, 19.562], [5.419, 7.863, 24.03], [0.169, 10.45, 22.924], [10.25, 10.051, 15.574], [7.168, 3.757, 24.455], [0.091, 2.433, 19.929], [0.169, 9.011, 24.453], [8.917, 1.363, 22.443], [5.528, 5.495, 18.815], [3.739, 4.241, 19.024], [8.768, 5.452, 18.836], [3.756, 2.816, 20.552], [8.826, 1.396, 20.205], [7.307, 4.081, 18.844], [8.919, 7.863, 24.031], [8.921, 6.614, 22.446], [3.671, 6.567, 24.402], [5.419, 2.612, 24.029], [5.417, 1.362, 22.444], [0.169, 1.317, 24.396], [1.986, 1.68, 20.279], [7.168, 9.008, 24.454], [1.553, 9.338, 14.838], [5.417, 6.61, 22.446], [3.426, 7.135, 15.89], [8.92, 2.612, 24.029], [1.919, 7.864, 24.034], [2.569, 4.439, 14.361], [7.151, 5.338, 20.805], [0.17, 5.202, 22.931], [5.421, 9.334, 22.638], [3.671, 5.201, 22.929], [7.17, 1.316, 24.401], [8.951, 6.525, 20.425], [7.17, 5.199, 22.928], [1.918, 6.614, 22.449], [1.92, 2.612, 24.026], [7.171, 10.45, 22.927], [3.67, 3.758, 24.454], [2.26, 2.55, 14.443], [3.632, 9.691, 18.776], [7.227, 2.686, 20.472], [5.454, 2.938, 18.648], [1.611, 2.925, 16.096], [7.394, 7.874, 20.288], [4.21, 4.922, 13.021], [5.023, 2.052, 16.664], [3.247, 2.922, 12.546], [9.047, 6.406, 16.908], [0.928, 1.587, 13.927], [3.87, 9.899, 16.528], [8.432, 9.62, 14.842], [5.57, 6.188, 16.695], [2.081, 8.457, 19.58], [5.121, 8.219, 19.211], [2.03, 5.2, 16.35], [6.581, 2.826, 15.555], [10.364, 8.733, 17.024], [3.681, 1.604, 14.928], [3.239, 8.843, 15.231], [2.754, 0.462, 12.041], [4.25, 9.037, 13.903]]}, "run_times": ["melt and quench of 2 cells with the learned potential PET-MAD, 64 runs (167 atoms): 3,238 to 5,527 s each on 4 vCPUs (AMD EPYC, Intel Xeon).", "r²SCAN relaxation, 128 runs (167 atoms): 131 to 953 s each on 16 vCPUs (AMD EPYC, Intel Xeon).", "HSE06 single point, 4 runs (167 atoms): 482 to 805 s each on 16 vCPUs (AMD EPYC, Intel Xeon)."]}